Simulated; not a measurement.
{"formula": "K3Cr2Cl9", "space_group": "P6_3/m", "property": "altermagnetism and spin splitting", "method": {"name": "r²SCAN+U+rVV10 (U = 1 eV on Cr)", "program": "dft", "known_error": "Its classing of a given order agreed with a second analysis for all 137 antiferromagnets in our tests, so it is as sure as the calculated order and structure."}, "notes": ["The remaining notes are on the crystal's structure and ground state.", "In our tests on five chlorides and bromides, the gap in r²SCAN with a U was up to 1.5 eV too narrow.", "r²SCAN+U+rVV10 can choose the wrong magnetic order, or give one to a crystal that really has none."], "structure": {"cell": {"a": 6.799, "c": 17.3}, "sites": [["K", "2a", 0, 0, 0.25], ["K", "4f", "1/3", "2/3", 0.0657], ["Cr", "4f", "1/3", "2/3", 0.6604], ["Cl", "6h", 0.4977, 0.0157, 0.25], ["Cl", "12i", 0.1591, 0.3419, 0.5888]], "relaxed_in": "r²SCAN+U+rVV10 (U = 1 eV on Cr)", "starting_structure": "a guess, made by putting other elements into another crystal's structure, and relaxing or resizing it with learned potentials"}, "values": {"is_altermagnet": false, "largest_spin_moment_within_a_sphere_μB": 2.67, "best_other_order_less_best_altermagnet_meV_per_magnetic_atom": -2.1}, "ground_state": {"method": "r²SCAN+U+rVV10", "program": "dft", "energy_above_hull_meV_per_atom": 0, "magnetic_order": "antiferromagnetic"}, "notes_on_the_results": {"notes": ["In the calculated order, spins are opposed in all of the Cr–Cr pairs at 3.10 Å. The real crystal's pattern can be another.", "It isn't an altermagnet, since a translation takes one spin's atoms to the other's, which makes the two spins' bands the same at every k-point. Of the orders that were searched, the best altermagnet lies 2.1 meV per Cr higher. That compares the best order of each sort on the structure and k-points of the search's rougher runs, and so leaves out what each gains by relaxing."]}}